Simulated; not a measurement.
{"formula": "Rb3ScCr2Se6", "space_group": "C2/m", "property": "Bader charges", "method": {"name": "r²SCAN+rVV10, with Bader's analysis of the density", "program": "our DFT code", "known_error": "In our tests on over 100 crystals, our DFT code's and VASP's mean charges of an element differed by 0.01 e in the median, and by about 0.3 e at most, in perchlorates, where our DFT code's match a calculation with all the electrons."}, "notes": ["A Bader charge is not an oxidation state: in a salt it's usually smaller, and in an alloy it also counts how the atoms share the space.", "Our own script averages the atoms' charges, and gives any maximum of the density on a bond between two like atoms of a non-metal or metalloid to those atoms.", "The remaining notes are on the crystal's structure and ground state.", "Without a U, the gap in r²SCAN+rVV10 of a compound with moments on an open d shell can be several times too narrow.", "r²SCAN+rVV10 can choose the wrong magnetic order, or give one to a crystal that really has none."], "caution": "The crystal's structure or ground state is in some doubt; see the notes after the results.", "structure": {"cell": {"a": 6.723, "b": 11.642, "c": 8.075, "beta": 106.15}, "sites": [["Rb", "2a", 0, 0, 0], ["Rb", "4g", 0, 0.3379, 0], ["Sc", "2d", 0, 0.5, 0.5], ["Cr", "4h", 0, 0.1669, 0.5], ["Se", "4i", 0.2124, 0, 0.6778], ["Se", "8j", 0.2335, 0.3265, 0.6796]], "relaxed_in": "r²SCAN+rVV10", "starting_structure": "a calculated one from the Alexandria database"}, "values": {"mean_charges_e": {"Rb": 0.77, "Sc": 1.82, "Cr": 1.3, "Se": -1.12}, "mean_basin_volumes_Å3": {"Rb": 26.4, "Sc": 10.8, "Cr": 11.2, "Se": 31.8}}, "ground_state": {"method": "r²SCAN+rVV10", "program": "our DFT code", "energy_above_hull_meV_per_atom": 19, "magnetic_order": "ferromagnetic", "kind_of_order_is_decided_in_this_method": false}, "notes_on_the_results": {"notes": ["The remaining notes are on the crystal's structure and ground state.", "The magnetic order is undecided, since the lowest states are too close to rank with confidence.", "The gap depends on the order: in r²SCAN+rVV10 and on the same k-points, another state, with opposed spins and no net moment, has a gap that is 0.08 eV wider."]}, "run_times": {"this_property": ["Our DFT code, r²SCAN+rVV10 single point with Bader charges (12 atoms, 192 k-points, spin-polarised): 46 s on 16 vCPUs (Intel Xeon)."]}}